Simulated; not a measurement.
{"formula": "NiRh2Pt", "space_group": "P4mm", "property": "band gap", "method": {"name": "HSE06, without phonons or spin–orbit coupling", "program": "dft", "known_error": "In our tests HSE06 closed several narrow gaps, of up to 0.3 eV, and an optical one of 0.75 eV. A zero can also be false where the real crystal has a lower symmetry."}, "notes": ["The remaining notes are on the crystal's structure and ground state.", "r²SCAN can give a metal moments that are too large, or that the real one lacks, and can choose the wrong order."], "values": {"band_gap_eV": 0.0}, "structure": {"cell": {"a": 2.699, "c": 7.369}, "sites": [["Ni", "1a", 0, 0, 0], ["Rh", "1a", 0, 0, 0.4852], ["Rh", "1b", 0.5, 0.5, 0.2326], ["Pt", "1b", 0.5, 0.5, 0.7561]], "relaxed_in": "r²SCAN", "starting_structure": "a calculated one from the Alexandria database"}, "ground_state": {"method": "r²SCAN", "program": "dft", "energy_above_hull_meV_per_atom": 45, "band_gap_eV": 0.0, "band_gap_with_spin_orbit_eV": 0.0, "magnetic_order": "antiferromagnetic"}, "run_times": {"this_property": ["HSE06 single point with band energies (8 atoms, 162 k-points, bands at 12 k-points, spin-polarised): 97 s on 16 vCPUs (Intel Xeon).", "HSE06 single point (8 atoms, 162 k-points, spin-polarised): 23 s on 16 vCPUs (AMD EPYC).", "Together these used 32 vCPU-minutes."]}}